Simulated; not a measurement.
{"formula": "CsK2Cu3P2", "space_group": "R-3m", "property": "effective masses", "method": {"name": "r²SCAN+rVV10 without spin–orbit coupling or phonons, as the bare bands' conductivity masses, averaged over each edge's carriers at 300 K", "program": "The DFT code and BoltzTraP2 26.3.1", "known_error": "In our tests against HSE06 with spin–orbit coupling, r²SCAN's mean masses were 8% off for the electrons of 12 semiconductors and 13% off for the holes of nine, which were mostly too light."}, "notes": ["A carrier's mass is the harmonic mean over directions.", "The distance to the next band is the least at one k-point, among the states within 0.1 eV of the edge.", "Spin–orbit coupling splits a degenerate valence top, and can make the holes' density-of-states mass lighter.", "Coordinates of k are in the reciprocal axes of the conventional cell.", "The remaining notes are on the crystal's structure and ground state.", "The gap in r²SCAN+rVV10 is typically 20 to 30% too narrow, by our tests."], "caution": "Some of these results are doubtful; see the notes after them.", "structure": {"cell": {"a": 5.712, "c": 20.315}, "sites": [["Cs", "3a", 0, 0, 0], ["K", "6c", 0, 0, 0.4096], ["Cu", "9d", 0.5, 0, 0.5], ["P", "6c", 0, 0, 0.2407]], "relaxed_in": "r²SCAN+rVV10", "starting_structure": "a calculated one, made by putting other elements into a structure from the Materials Project or the Crystallography Open Database and relaxing it with the learned potential PET-OMat"}, "values": {"electron_mass_mₑ": 0.4, "electron_masses_by_direction_mₑ": {"in the ab plane": 0.37, "along c": 0.45}, "electron_density_of_states_mass_mₑ": 0.42, "effective_density_of_conduction_states_at_300_K_per_cm3": 6.7e+18, "conduction_bottom_at": "zone-boundary point k = (0, 0, 1.5)", "distance_to_the_next_conduction_band_eV": 0.48, "hole_mass_mₑ": 0.95, "hole_masses_by_direction_mₑ": {"in the ab plane": 0.77, "along c": 1.8}, "hole_density_of_states_mass_mₑ": 1.8, "effective_density_of_valence_states_at_300_K_per_cm3": 6.1e+19, "valence_top_at": "zone-boundary point k = (0, 0, 1.5)", "distance_to_the_next_valence_band_eV": 0.0}, "ground_state": {"method": "r²SCAN+rVV10", "program": "dft", "energy_above_hull_meV_per_atom": 0, "magnetic_order": "none"}, "notes_on_the_results": {"notes": ["Two bands meet at the valence top, to within 5 meV.", "HSE06 puts the valence top at zone-boundary point k = (0, 0.5, 1), so the holes' masses may differ from these."]}, "run_times": {"this_property": ["r²SCAN+rVV10 single point with band energies, 2 runs (8 atoms, 4×4×4 k-mesh): 9 s (bands at 40 k-points) and 10 s (bands at 62 k-points) on 4 vCPUs (Intel Xeon).", "r²SCAN+rVV10 single point with band energies, 4 runs (8 atoms, 4×4×4 k-mesh): from 7 s (bands at 257 k-points) to 13 s (bands at 320 k-points) on 16 vCPUs (Intel Xeon), summing to 39 s.", "BoltzTraP2, band interpolation and Boltzmann transport (8 atoms, 3 bands, 531 irreducible k-points): 19 s on 4 vCPUs (AMD EPYC).", "Together these used 13 vCPU-minutes."]}}